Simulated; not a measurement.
{"formula": "BaHCl3", "space_group": "P2_1/c", "property": "Bader charges", "method": {"name": "r²SCAN+rVV10, with Bader's analysis of the density", "program": "our DFT code", "known_error": "In our tests on over 100 crystals, our DFT code's and VASP's mean charges of an element differed by 0.01 e in the median, and by about 0.3 e at most, in perchlorates, where our DFT code's match a calculation with all the electrons."}, "notes": ["Sites are numbered by element in the order of the structure's list, and are given only where an element's atoms differ by 0.05 e or more.", "A Bader charge is not an oxidation state: in a salt it's usually smaller, and in an alloy it also counts how the atoms share the space.", "Our own script averages the atoms' charges, and gives any maximum of the density on a bond between two like atoms of a non-metal or metalloid to those atoms.", "The remaining notes are on the crystal's structure and ground state.", "The gap of a halide in r²SCAN+rVV10 is typically 25 to 35% too narrow, by our tests."], "values": {"mean_charges_e": {"Ba": 1.62, "H": 0.41, "Cl": -0.68}, "charges_of_unlike_sites_e": {"Cl1": -0.79, "Cl2": -0.72, "Cl3": -0.51}, "mean_basin_volumes_Å3": {"Ba": 26.0, "H": 3.0, "Cl": 32.5}}, "structure": {"cell": {"a": 6.714, "b": 8.369, "c": 10.975, "beta": 124.55}, "sites": [["Ba", "4e", 0.164, 0.1223, 0.2387], ["H", "4e", 0.2747, 0.5606, 0.109], ["Cl", "4e", 0.1088, 0.1709, 0.9445], ["Cl", "4e", 0.2936, 0.6587, 0.9652], ["Cl", "4e", 0.334, 0.0005, 0.7428]], "relaxed_in": "r²SCAN+rVV10", "starting_structure": "a calculated one from the Alexandria database"}, "ground_state": {"method": "r²SCAN+rVV10", "program": "our DFT code", "energy_above_hull_meV_per_atom": 41, "magnetic_order": "none"}, "run_times": {"this_property": ["Our DFT code, r²SCAN+rVV10 single point with Bader charges (20 atoms, 72 k-points): 13 s on 16 vCPUs (Intel Xeon)."]}}